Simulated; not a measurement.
{"material": "amorphous La₀.₅Ta₀.₅O₁.₂₂N₀.₅₂ on GaN", "family": "amorphous insulators on GaN and silicon carbide", "design": {"channel": "GaN", "host": "Ta", "guest": "La", "share": 0.5, "nitrogen": 0.3}, "what": "one cell of amorphous La₀.₅Ta₀.₅O₁.₂₂N₀.₅₂", "formula": "La17Ta17N18O41", "method": "Quenched from the melt with the learned potential PET-MAD, which also gave the vibrations, and relaxed with its cell in r²SCAN (our DFT code). The gap with vibrations is from one snapshot, so its difference from the gap at rest is noisy. A gap is at Γ. It passes over one filled level for every 20 anions, and up to as many empty ones that are spread over fewer than ten atoms. The optical permittivity is from r²SCAN in VASP.", "check_against_measurements": {"summary": "Barriers for holes were compared with 18 photoemission values from three groups, mostly of simple oxides on GaN. A change of insulator within one group's values was 0.63 eV off, against 1.03 eV for predicting no change, but among the metal oxides alone it was hardly better than predicting no change. Barriers for electrons failed the same check (1.6 eV off, no better than no change), and oxynitrides, the interface's own dipole and the other properties are unchecked.", "properties": {"barrier for holes": {"bar": "missed, with an error in a change of 0.63 eV, where 0.5 was allowed and predicting no change gives 1.03", "least_change_taken_as_resolved": "0.65 eV"}}, "failed": {"barrier for electrons": "an error in a change of 1.63 eV, against a bar of 0.50 and 1.60 for predicting no change"}}, "known_limit": "Against 12 measured cases on GaN and SiC, ten of this method's conduction edges were within about 0.8 eV, as often high as low. MgO's was about 3 eV too low, and that of an oxide of Al and Ti 1.5 eV too high. So a change in the barrier for electrons between insulators was no better than predicting none.", "caveats": ["By our own rule, a cell is partly crystallised if its cations' strongest Bragg peak is over half a perfect crystal's. Glassy ones have 0.15 to 0.4 of it, and some lie between.", "The hybrid's gaps of these glasses can miss those of real films by about 2 eV either way. Silica's is 9.9 eV against a measured 8.9 (Afanas'ev and Stesmans, 2000), and MgO's barriers on GaN are 2.3 eV for holes and 0.1 for electrons, against a measured 1.2 and 2.8 (Supardan and colleagues, 2019)."], "quench_ps": 14.1, "partly_crystallised": false, "density_g_cm3": 6.894, "optical_permittivity_zz": 4.685, "gap_ev": {"r2scan": 3.231, "hse06": 4.063, "dielectric_dependent_pbe0": 4.526, "dielectric_dependent_pbe0_with_vibrations": 4.362}, "cations": {"La": {"anions_around": 6.765, "median_bond_angstrom": 2.521}, "Ta": {"anions_around": 5.0, "median_bond_angstrom": 1.953}}, "largest_force_left_ev_angstrom": 0.023, "structure_from_learned_potential": {"lattice_angstrom": [[11.566, 0.0, 0.0], [0.0, 11.566, 0.0], [0.0, 0.0, 11.566]], "sites_fractional": [["O", 0.2306, 0.3032, 0.2756], ["La", 0.8916, 0.8194, 0.2475], ["N", 0.6715, 0.97, 0.8732], ["La", 0.0825, 0.3444, 0.9407], ["O", 0.4479, 0.3308, 0.0547], ["O", 0.933, 0.9275, 0.054], ["N", 0.8525, 0.5447, 0.6219], ["Ta", 0.5757, 0.7562, 0.1835], ["La", 0.0276, 0.0724, 0.1596], ["La", 0.9689, 0.7069, 0.5552], ["O", 0.5155, 0.527, 0.9085], ["O", 0.2095, 0.9948, 0.1006], ["O", 0.025, 0.2404, 0.764], ["La", 0.1928, 0.6513, 0.3402], ["O", 0.643, 0.6998, 0.0474], ["O", 0.8344, 0.7109, 0.4008], ["O", 0.225, 0.1819, 0.9343], ["Ta", 0.0724, 0.0913, 0.7183], ["N", 0.6097, 0.3476, 0.361], ["La", 0.7703, 0.2113, 0.8107], ["Ta", 0.1985, 0.5157, 0.6551], ["O", 0.6535, 0.1028, 0.4075], ["O", 0.9001, 0.2277, 0.9693], ["N", 0.0433, 0.1013, 0.5522], ["O", 0.5843, 0.5598, 0.5301], ["Ta", 0.7332, 0.2494, 0.3482], ["N", 0.1401, 0.5884, 0.523], ["N", 0.582, 0.6391, 0.2997], ["Ta", 0.3526, 0.8645, 0.5697], ["O", 0.9421, 0.7236, 0.7726], ["La", 0.36, 0.2591, 0.7616], ["La", 0.8081, 0.0451, 0.5411], ["La", 0.968, 0.3564, 0.5931], ["O", 0.2106, 0.358, 0.6156], ["O", 0.2761, 0.6659, 0.9579], ["N", 0.7013, 0.4384, 0.0647], ["O", 0.0679, 0.9633, 0.8244], ["Ta", 0.327, 0.0618, 0.9773], ["O", 0.4175, 0.1628, 0.3484], ["La", 0.1535, 0.8256, 0.974], ["O", 0.8795, 0.0583, 0.7303], ["N", 0.9279, 0.5404, 0.9765], ["La", 0.2273, 0.2073, 0.4746], ["O", 0.4339, 0.0691, 0.1078], ["O", 0.7443, 0.6169, 0.8553], ["Ta", 0.0047, 0.5778, 0.1276], ["O", 0.9412, 0.0005, 0.3404], ["O", 0.57, 0.335, 0.8025], ["N", 0.3801, 0.7431, 0.4592], ["La", 0.8728, 0.8991, 0.8578], ["N", 0.4544, 0.1026, 0.867], ["O", 0.4241, 0.2431, 0.5661], ["O", 0.8153, 0.4013, 0.7868], ["O", 0.2765, 0.4145, 0.8823], ["Ta", 0.5765, 0.3618, 0.9694], ["N", 0.603, 0.0827, 0.643], ["Ta", 0.5434, 0.9961, 0.7745], ["N", 0.3452, 0.5825, 0.7154], ["N", 0.9999, 0.276, 0.1534], ["O", 0.133, 0.4695, 0.1182], ["N", 0.0623, 0.5008, 0.7563], ["Ta", 0.0639, 0.962, 0.453], ["O", 0.0179, 0.5257, 0.2949], ["N", 0.0707, 0.7206, 0.1435], ["Ta", 0.4758, 0.6124, 0.4239], ["N", 0.6752, 0.2304, 0.9916], ["La", 0.6377, 0.5107, 0.717], ["Ta", 0.8134, 0.2874, 0.1012], ["N", 0.4126, 0.9908, 0.4896], ["La", 0.6325, 0.0476, 0.0687], ["O", 0.6737, 0.8798, 0.212], ["La", 0.3486, 0.9844, 0.2677], ["La", 0.7592, 0.5375, 0.3719], ["O", 0.4509, 0.8691, 0.7032], ["O", 0.824, 0.3708, 0.2631], ["Ta", 0.5125, 0.124, 0.4992], ["O", 0.1921, 0.8921, 0.5624], ["O", 0.0702, 0.8045, 0.3802], ["O", 0.3091, 0.9204, 0.9081], ["O", 0.8144, 0.2517, 0.4969], ["O", 0.2296, 0.1214, 0.6892], ["Ta", 0.906, 0.56, 0.7819], ["O", 0.1705, 0.0428, 0.3481], ["O", 0.9376, 0.8985, 0.5518], ["O", 0.4272, 0.8119, 0.1779], ["Ta", 0.3554, 0.5555, 0.8763], ["Ta", 0.0811, 0.3651, 0.2615], ["La", 0.4328, 0.34, 0.2567], ["O", 0.8365, 0.6266, 0.1684], ["O", 0.0514, 0.3163, 0.4151], ["O", 0.3647, 0.5129, 0.3623], ["N", 0.7637, 0.1632, 0.1947], ["Ta", 0.7643, 0.5805, 0.0177]]}, "structure_after_r2scan": {"lattice_angstrom": [[11.039, 0.158, -0.197], [0.158, 12.313, 0.046], [-0.197, 0.046, 11.25]], "sites_fractional": [["O", 0.2182, 0.3498, 0.3162], ["La", 0.8834, 0.8172, 0.2361], ["N", 0.6698, 0.9631, 0.8836], ["La", 0.0858, 0.3417, 0.9505], ["O", 0.4526, 0.3223, 0.0853], ["O", 0.8855, 0.9543, 0.0681], ["N", 0.846, 0.533, 0.6077], ["Ta", 0.5549, 0.7641, 0.143], ["La", 0.0194, 0.0796, 0.1572], ["La", 0.9644, 0.7033, 0.5504], ["O", 0.5308, 0.5214, 0.9545], ["O", 0.2198, 0.0003, 0.0935], ["O", 0.0242, 0.2257, 0.7694], ["La", 0.1874, 0.6503, 0.327], ["O", 0.6353, 0.71, 0.0111], ["O", 0.8317, 0.7081, 0.3887], ["O", 0.2344, 0.1914, 0.9454], ["Ta", 0.0745, 0.0818, 0.729], ["N", 0.624, 0.3631, 0.3786], ["La", 0.7747, 0.208, 0.812], ["Ta", 0.2064, 0.5071, 0.6483], ["O", 0.6479, 0.1219, 0.41], ["O", 0.9109, 0.2075, 0.9824], ["N", 0.0388, 0.0779, 0.5584], ["O", 0.5981, 0.5901, 0.5073], ["Ta", 0.7458, 0.2598, 0.3728], ["N", 0.1488, 0.5907, 0.5181], ["N", 0.5762, 0.6538, 0.2605], ["Ta", 0.3591, 0.8693, 0.5628], ["O", 0.9183, 0.7123, 0.7661], ["La", 0.3576, 0.2657, 0.7668], ["La", 0.8044, 0.0378, 0.5479], ["La", 0.967, 0.3556, 0.61], ["O", 0.2018, 0.3577, 0.6099], ["O", 0.2916, 0.6639, 0.9283], ["N", 0.7111, 0.4294, 0.0777], ["O", 0.0853, 0.9577, 0.8401], ["Ta", 0.3484, 0.0772, 0.9854], ["O", 0.3967, 0.1668, 0.3516], ["La", 0.215, 0.8304, 0.9817], ["O", 0.8823, 0.0486, 0.7449], ["N", 0.9067, 0.5377, 0.9614], ["La", 0.2134, 0.1948, 0.4761], ["O", 0.4533, 0.0703, 0.1236], ["O", 0.7164, 0.5797, 0.8259], ["Ta", 0.9933, 0.5855, 0.1081], ["O", 0.9292, 0.9879, 0.3351], ["O", 0.5605, 0.3428, 0.815], ["N", 0.3848, 0.7712, 0.4299], ["La", 0.8775, 0.8932, 0.8668], ["N", 0.4716, 0.125, 0.8781], ["O", 0.425, 0.2469, 0.568], ["O", 0.8277, 0.3837, 0.7746], ["O", 0.287, 0.4148, 0.9021], ["Ta", 0.5772, 0.3531, 0.988], ["N", 0.5951, 0.0709, 0.6522], ["Ta", 0.5289, 0.9946, 0.7938], ["N", 0.3747, 0.5389, 0.7108], ["N", 0.0155, 0.2815, 0.1524], ["O", 0.1194, 0.4753, 0.1151], ["N", 0.0692, 0.5042, 0.753], ["Ta", 0.0592, 0.9505, 0.4514], ["O", 0.9976, 0.536, 0.2871], ["N", 0.0625, 0.722, 0.116], ["Ta", 0.4822, 0.6425, 0.3988], ["N", 0.6853, 0.231, 0.0025], ["La", 0.6378, 0.4755, 0.6725], ["Ta", 0.8245, 0.2868, 0.1117], ["N", 0.4007, 0.0007, 0.4929], ["La", 0.6663, 0.0507, 0.0827], ["O", 0.6463, 0.8784, 0.1983], ["La", 0.3561, 0.9806, 0.2727], ["La", 0.7619, 0.5437, 0.3446], ["O", 0.4608, 0.8659, 0.7], ["O", 0.849, 0.3694, 0.2847], ["Ta", 0.5069, 0.1245, 0.5078], ["O", 0.1903, 0.8837, 0.5705], ["O", 0.0709, 0.8034, 0.3742], ["O", 0.3673, 0.9421, 0.9036], ["O", 0.8071, 0.2408, 0.535], ["O", 0.2353, 0.12, 0.696], ["Ta", 0.8993, 0.5592, 0.7743], ["O", 0.1636, 0.0336, 0.3448], ["O", 0.9278, 0.8876, 0.5487], ["O", 0.3916, 0.8105, 0.1362], ["Ta", 0.3725, 0.5412, 0.8794], ["Ta", 0.0529, 0.3773, 0.2786], ["La", 0.4247, 0.3466, 0.2847], ["O", 0.8192, 0.631, 0.1459], ["O", 0.0278, 0.2949, 0.4189], ["O", 0.3723, 0.5391, 0.3516], ["N", 0.7841, 0.1756, 0.218], ["Ta", 0.7308, 0.5691, 0.9989]]}, "run_times": ["r²SCAN and HSE06 on the channel's crystal in our DFT code (4 atoms): 11 s on 16 vCPUs (Intel Xeon).", "melt, quench and vibrations of the glass with PET-MAD, 6 runs (93 atoms): 2,244 to 2,349 s each on 4 vCPUs (AMD EPYC).", "r²SCAN relaxation of the glass in our DFT code, 6 runs (93 atoms): 164 to 508 s each on 16 vCPUs (AMD EPYC, Intel Xeon).", "levels of the glass in our DFT code, once with HSE06 and twice with dielectric-dependent PBE0, 6 runs (93 atoms): 208 to 1,402 s each on 16 vCPUs (AMD EPYC, Intel Xeon).", "melt and quench of the insulator on the channel with PET-MAD, 10 runs (280 atoms): 1,127 to 1,968 s each on 16 vCPUs (AMD EPYC).", "r²SCAN relaxation of the stack in our DFT code, 10 runs (370 atoms): 509 to 1,517 s each on 16 vCPUs (AMD EPYC, Intel Xeon)."]}